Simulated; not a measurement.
{"layers_of": "NH2", "formula": "H2N", "series": "Only the coverage changes.", "face": "ZrSi₂(021)", "about": "Part of a network of reactions for the thermal atomic layer deposition of ZrSi2 on itself. The slab was cut from the crystal at rev-vdW-DF2's lattice (a = 3.698, b = 14.789, c = 3.674 Å), and is 8.9 Å thick, with its lowest 56% of atoms held and Si outermost. In rev-vdW-DF2 it had the lowest surface energy, by only 2.8%, of 36 endings of 9 low-index faces that aren't polar, each in its smallest cell, at chemical potentials midway between those of the film's equilibria with its two neighbouring solids. In rev-vdW-DF2's tests of this slab with Cl, CO and an adatom, a finer k-mesh than the energies' moved an energy of adsorption by up to 0.02 eV (1.3%), a wider cell (where the site was the same) by 0.03 eV (2.3%), and more held layers by 0.10 eV (7.1%), where the percentages are of those energies' mean size. By rev-vdW-DF2's static energies this ending would take up more Si even at the film's Si-poor limit, so a lone fragment here binds to a face that would probably be partly covered.", "method": "Plane-wave PAW DFT in our DFT code. rev-vdW-DF2 made the structures and vibrations, from starts that learned potentials proposed, and r²SCAN+rVV10, optB88-vdW and RPBE are single points on those structures. optB88-vdW is close kin to rev-vdW-DF2, so their agreement shows little. RPBE has no dispersion, so it binds large fragments too weakly, to the slab and to each other. A star marks what is adsorbed. Energies are electronic, with no zero-point energy unless they say so. PET-MAD ran with D3 dispersion. The slab is Zr18Si36, with its lowest 30 atoms held, in a cell of 0.92 nm² by 25 Å, with a dipole correction. Its k-mesh is 2×2 shifted for structures and 3×3 for energies, which are extrapolated from a Gaussian smearing of 0.2 eV. Each energy had a search for lower electronic states. rev-vdW-DF2's also tested for a magnet, and the other methods have spin only where it found one. Each layer is the lowest that was found with every copy whole and touching the slab, and with no atom of the slab over about 1.8 Å from its site. It has to repeat with the cell, so an order that doesn't fit is missed. Copies may not come within bonding distance, of about 1.25 single bonds, except by metal, Si or B atoms, or as bare P. Nothing here tests a layer against breaking up, or against a compound of the film.", "known_errors": ["Against 9 binding energies of H, O and small molecules on Ru, Rh and Ir, derived from measurements, the mean absolute error was 0.33 eV (29% of the mean size) in rev-vdW-DF2, 0.49 (43%) in r²SCAN+rVV10, 0.33 (29%) in optB88-vdW and 0.29 (25%) in RPBE. In rev-vdW-DF2, all of them were too strong. RPBE's error is mostly that of NH₃ and two alkanes, which it binds too weakly or not at all. In rev-vdW-DF2, 7 differences between them of over 0.2 eV (0.61 on average) were 25% off, and 100% had the right sign. So rev-vdW-DF2 missed our pass mark (0.2 eV and 25%, with differences under 50% off and 85% right in sign). Trends between faces are barely tested. No measured case had a halogen, a precursor or a large ligand, or was on Mo or a compound.", "Against the 7 densest layers seen in vacuum on Ru and Rh, the mean absolute error was 0.10 of a layer (17% of the mean size) in rev-vdW-DF2, 0.14 (23%) in r²SCAN+rVV10, 0.10 (17%) in optB88-vdW and 0.08 (14%) in RPBE. Ours end where one more molecule binds by under 30 kT, partly at assumed temperatures, and Cl's and Br's were 56% and 31% too dense in rev-vdW-DF2, though slow sticking may limit the measured ones. Against 2 measured falls of binding with coverage on Ru, the mean absolute error was 0.18 eV (41% of the mean size) in rev-vdW-DF2, 0.15 (34%) in r²SCAN+rVV10, 0.18 (40%) in optB88-vdW and 0.07 (16%) in RPBE. So rev-vdW-DF2 met our pass mark (20% in the layers, and 0.2 eV and 50% in the falls). No measured case was of a large ligand, or on Mo or a compound.", "For 42 random fragments and faces, a search twice as long from another seed differed by 0.010 eV a copy on average over 216 counts (4% of their mean change with coverage), and 0.24 at worst, where no atom of the slab had moved by over 0.8 Å. Where one had, it was 0.037 eV a copy on average over 69 counts (11% of their mean change with coverage), and 0.23 at worst.", "In 54 random cases with no spin in the narrower cells, VASP's r²SCAN+rVV10 gave the changes in a copy's mean energy with coverage within 0.011 eV of this program's on average (2.4% of their mean size), and 0.05 eV at worst."], "search": "At each count the learned potential PET-MAD began 48 to 128 relaxations, of ordered and random arrangements and of changes to the lowest. Another learned potential also ranked the lowest, with short anneals. DFT relaxed up to 4 of each count, and a lower one may exist.", "reaction": "NH3(g) → NH2* + 0.5 H2(g)", "how_to_read": "A further copy's energy is the mean for those added since the row before. Structures have z from the clean slab's highest atom. Distances between copies leave out H. Only the last listed copy vibrates, with everything else still, and it needn't be a typical one.", "clean_face_in_rev-vdW-DF2": {"sides_Å": [[9.95, 0.0], [-3.76, 9.21]], "repeats_of_its_smallest_cell": 3, "work_function_eV": 4.95, "highest_atoms_Å": "Si 7.22 1.83 -2.34; Si -0.66 4.90 -2.34; Si 1.40 7.97 -2.34; Si 4.32 6.01 -1.93; Si -3.57 9.08 -1.93; Si 2.26 2.94 -1.93; Zr 6.62 4.46 -1.29; Zr -1.27 7.53 -1.29; Zr 4.56 1.40 -1.29; Zr -0.40 2.49 -1.06; Zr 1.67 5.56 -1.06; Zr 3.73 8.63 -1.06; Si 3.88 4.08 -0.41; Si 5.93 7.15 -0.41; Si 1.81 1.01 -0.41; Si 7.02 1.96 0.00; Si -0.86 5.03 0.00; Si 1.20 8.10 0.00"}, "layers": [{"copies": 1, "per_nm²": 1.1, "each_further_copy_eV": {"rev-vdW-DF2": -1.48, "r²SCAN+rVV10": -1.6, "optB88-vdW": -1.49, "RPBE": -0.99, "range": "0.61 eV, 44% of their mean size (0.12 eV without RPBE)", "signs": "agree"}, "in_rev-vdW-DF2": {"copies_by_their_bonds": {"N to 1 Si and 1 Zr": 1}, "bonds_to_the_slab_Å": {"N–Si": "1.83", "N–Zr": "2.36"}, "mean_bader_charge_e": -0.72, "work_function_eV": 4.41, "largest_move_of_a_slab_atom_Å": 0.23, "the_last_copy's_wavenumbers_cm-1": "153 302 527 534 735 807 1493 3342 3430", "structure_Å": "N 5.02 7.76 0.75; H 5.48 8.46 1.34; H 4.54 7.07 1.33"}}, {"copies": 4, "per_nm²": 4.4, "each_further_copy_eV": {"rev-vdW-DF2": -0.87, "r²SCAN+rVV10": -0.92, "optB88-vdW": -0.89, "RPBE": -0.38, "range": "0.54 eV, 71% of their mean size (0.05 eV without RPBE)", "signs": "agree"}, "mean_of_all_copies_eV": {"rev-vdW-DF2": -1.02, "r²SCAN+rVV10": -1.09, "optB88-vdW": -1.04, "RPBE": -0.53}, "in_rev-vdW-DF2": {"copies_by_their_bonds": {"N to 1 Si and 1 Zr": 4}, "bonds_to_the_slab_Å": {"N–Si": "1.83 to 1.86", "N–Zr": "2.39 to 2.50"}, "to_the_nearest_other_copy_Å": "3.68 to 3.86", "mean_bader_charge_e": -0.76, "work_function_eV": 2.98, "largest_move_of_a_slab_atom_Å": 0.29, "the_last_copy's_wavenumbers_cm-1": "201 273 411 498 614 715 1506 3387 3462", "structure_Å": "N -1.27 6.46 1.04; H -0.54 6.82 1.67; H -2.17 6.39 1.52; N 0.93 1.59 0.79; H 0.48 0.92 1.41; H 1.37 2.29 1.39; N 3.02 4.66 0.75; H 2.57 4.00 1.38; H 3.47 5.37 1.34; N 5.06 7.75 0.75; H 5.50 8.47 1.31; H 4.57 7.12 1.39"}}, {"copies": 6, "per_nm²": 6.6, "each_further_copy_eV": {"rev-vdW-DF2": -0.43, "r²SCAN+rVV10": -0.43, "optB88-vdW": -0.47, "RPBE": 0.06, "range": "0.53 eV, 153% of their mean size (0.04 eV without RPBE)", "signs": "differ, but only by RPBE's"}, "mean_of_all_copies_eV": {"rev-vdW-DF2": -0.83, "r²SCAN+rVV10": -0.87, "optB88-vdW": -0.85, "RPBE": -0.34}, "in_rev-vdW-DF2": {"copies_by_their_bonds": {"N to 1 Si and 1 Zr": 6}, "bonds_to_the_slab_Å": {"N–Si": "1.85", "N–Zr": "2.40 to 2.52"}, "to_the_nearest_other_copy_Å": "3.70", "mean_bader_charge_e": -0.77, "work_function_eV": 2.33, "largest_move_of_a_slab_atom_Å": 0.31, "the_last_copy's_wavenumbers_cm-1": "205 228 477 583 696 814 1462 3284 3391", "structure_Å": "N 0.97 1.58 0.76; H 1.41 2.34 1.29; H 0.54 0.94 1.43; N 5.10 7.72 0.76; H 5.53 8.48 1.29; H 4.67 7.08 1.43; N 3.03 4.65 0.76; H 3.47 5.41 1.29; H 2.61 4.01 1.43; N -1.26 6.43 1.04; H -0.56 6.74 1.71; H -2.18 6.36 1.48; N 6.62 3.36 1.04; H 7.33 3.67 1.71; H 5.70 3.29 1.48; N 4.56 0.29 1.03; H 5.27 0.60 1.71; H 3.64 0.22 1.48"}}, {"copies": 8, "per_nm²": 8.7, "mean_of_all_copies_eV": {"rev-vdW-DF2": -0.73, "r²SCAN+rVV10": -0.78, "optB88-vdW": -0.78, "RPBE": -0.26}, "in_rev-vdW-DF2": {"copies_by_their_bonds": {"N to 1 Si and 1 Zr": 6, "N to 1 Si": 2}, "bonds_to_the_slab_Å": {"N–Si": "1.79 to 1.88", "N–Zr": "2.41 to 2.58"}, "to_the_nearest_other_copy_Å": "2.69 to 3.46", "mean_bader_charge_e": -0.77, "work_function_eV": 2.49, "largest_move_of_a_slab_atom_Å": 1.27, "the_last_copy_is_bonded": "N to 1 Si and 1 Zr", "the_last_copy's_wavenumbers_cm-1": "235 301 408 510 829 884 1528 3259 3333", "structure_Å": "N 5.68 1.61 2.56; H 6.18 2.02 3.36; H 4.67 1.65 2.75; N 5.13 7.77 0.74; H 4.68 7.13 1.40; H 5.74 8.38 1.29; N -1.28 6.53 0.99; H -0.60 7.00 1.61; H -2.21 6.48 1.42; N 6.45 3.90 1.02; H 7.27 4.15 1.57; H 5.63 4.34 1.46; N 1.11 7.91 1.90; H 1.41 8.76 2.41; H 1.57 7.10 2.32; N 1.04 1.62 0.84; H 0.68 0.96 1.53; H 1.55 2.34 1.36; N 3.10 4.71 0.72; H 3.54 5.49 1.19; H 2.68 4.10 1.43; N 7.96 1.68 0.93; H 8.06 0.68 1.18; H 8.43 2.18 1.69"}}, {"copies": 10, "per_nm²": 10.9, "mean_of_all_copies_eV": {"rev-vdW-DF2": -0.58, "r²SCAN+rVV10": -0.63, "optB88-vdW": -0.63, "RPBE": -0.09}, "in_rev-vdW-DF2": {"copies_by_their_bonds": {"N to 1 Si and 1 Zr": 6, "N to 1 Si": 4}, "bonds_to_the_slab_Å": {"N–Si": "1.80 to 1.89", "N–Zr": "2.29 to 2.50"}, "to_the_nearest_other_copy_Å": "2.69 to 3.16", "mean_bader_charge_e": -0.77, "work_function_eV": 2.59, "largest_move_of_a_slab_atom_Å": 1.18, "the_last_copy_is_bonded": "N to 1 Si and 1 Zr", "the_last_copy's_wavenumbers_cm-1": "323 386 548 677 814 1009 1553 3034 3392", "structure_Å": "N 2.83 8.02 0.80; H 2.92 8.64 1.62; H 2.98 7.07 1.15; N -1.11 5.05 1.95; H -0.37 4.62 2.52; H -1.31 5.97 2.36; N -1.93 8.65 0.75; H -2.87 8.44 1.11; H -1.22 8.54 1.50; N 5.57 6.81 1.24; H 6.32 6.41 1.81; H 5.12 7.57 1.76; N 3.15 4.84 0.72; H 2.87 4.26 1.51; H 3.87 5.50 1.07; N 0.42 8.13 2.05; H 0.99 8.66 2.72; H 0.45 7.14 2.32; N 5.85 1.47 2.48; H 6.38 1.94 3.22; H 4.86 1.51 2.73; N 8.02 1.71 0.82; H 8.44 2.35 1.52; H 8.24 0.77 1.19; N 1.05 2.07 0.84; H 1.45 2.99 1.02; H 0.77 1.64 1.72; N 6.40 3.85 0.96; H 7.19 4.16 1.56; H 5.55 4.27 1.36"}}, {"copies": 12, "per_nm²": 13.1, "mean_of_all_copies_eV": {"rev-vdW-DF2": -0.49, "r²SCAN+rVV10": -0.54, "optB88-vdW": -0.55, "RPBE": 0.04}, "in_rev-vdW-DF2": {"copies_by_their_bonds": {"N to 1 Si and 1 Zr": 7, "N to 1 Si": 5}, "bonds_to_the_slab_Å": {"N–Si": "1.80 to 1.91", "N–Zr": "2.32 to 2.46"}, "to_the_nearest_other_copy_Å": "2.62 to 2.98", "mean_bader_charge_e": -0.78, "work_function_eV": 2.33, "largest_move_of_a_slab_atom_Å": 1.18, "the_last_copy_is_bonded": "N to 1 Si and 1 Zr", "the_last_copy's_wavenumbers_cm-1": "345 386 536 596 885 1028 1525 3205 3354", "structure_Å": "N 2.75 7.90 0.71; H 3.01 8.41 1.57; H 2.96 6.91 0.91; N -0.81 3.94 2.60; H -0.89 4.67 3.31; H -0.19 3.22 2.99; N -2.07 8.73 0.72; H -3.04 8.57 1.01; H -1.46 8.61 1.54; N 5.48 6.83 1.28; H 6.19 6.48 1.93; H 4.99 7.59 1.76; N 1.25 5.31 1.11; H 1.17 6.12 1.74; H 2.03 4.71 1.45; N 3.70 4.08 1.30; H 4.16 3.33 1.83; H 4.04 4.99 1.65; N -1.24 6.08 0.92; H -0.89 6.74 1.63; H -2.25 5.96 1.04; N 0.47 8.40 2.08; H 1.14 8.09 2.79; H 0.03 9.26 2.43; N 5.76 1.89 2.42; H 6.38 2.31 3.12; H 5.43 0.99 2.75; N 8.08 1.57 0.75; H 8.44 1.99 1.62; H 8.24 0.56 0.90; N 1.20 2.14 0.85; H 1.85 2.88 1.12; H 0.90 1.65 1.70; N 6.65 3.84 0.85; H 7.41 3.91 1.54; H 5.84 4.30 1.28"}}, {"copies": 13, "per_nm²": 14.2, "mean_of_all_copies_eV": {"rev-vdW-DF2": -0.45, "r²SCAN+rVV10": -0.5, "optB88-vdW": -0.51, "RPBE": 0.09}, "in_rev-vdW-DF2": {"copies_by_their_bonds": {"N to 1 Si and 1 Zr": 7, "N to 1 Si": 5, "H to 1 Zr; N to 1 Si and 2 Zr": 1}, "bonds_to_the_slab_Å": {"H–Zr": "2.35", "N–Si": "1.81 to 1.86", "N–Zr": "2.27 to 2.81"}, "to_the_nearest_other_copy_Å": "2.57 to 2.79", "mean_bader_charge_e": -0.78, "work_function_eV": 2.19, "largest_move_of_a_slab_atom_Å": 1.45, "the_last_copy_is_bonded": "N to 1 Si and 1 Zr", "the_last_copy's_wavenumbers_cm-1": "276 360 591 605 864 969 1524 3211 3374", "structure_Å": "N -0.92 3.84 2.59; H -0.67 2.90 2.91; H -0.72 4.50 3.36; N -1.34 6.00 0.92; H -0.86 6.58 1.63; H -2.32 5.94 1.18; N 2.58 7.64 0.60; H 3.02 7.99 1.47; H 2.75 6.62 0.66; N 0.40 1.19 0.72; H -0.39 0.55 0.80; H 0.43 1.72 1.60; N 0.61 8.07 2.21; H 1.43 8.07 2.82; H -0.15 8.57 2.67; N 2.96 1.54 0.83; H 3.57 1.62 1.66; H 2.42 2.41 0.78; N 7.56 1.13 0.86; H 7.68 0.64 1.76; H 8.27 1.89 0.91; N 6.60 3.75 0.94; H 7.33 3.80 1.67; H 5.82 4.33 1.28; N -2.29 8.71 2.39; H -1.91 7.86 2.79; H -2.54 9.36 3.14; N 5.29 7.54 0.83; H 4.84 6.72 1.26; H 5.97 7.91 1.53; N 5.38 1.93 2.52; H 5.94 2.42 3.22; H 5.14 1.00 2.87; N 3.95 4.44 1.32; H 4.16 3.67 1.96; H 3.35 5.11 1.80; N 1.12 5.11 1.08; H 1.10 5.88 1.76; H 1.78 4.40 1.42"}}, {"copies": 14, "per_nm²": 15.3, "mean_of_all_copies_eV": {"rev-vdW-DF2": -0.2, "r²SCAN+rVV10": -0.24, "optB88-vdW": -0.25, "RPBE": 0.37}, "in_rev-vdW-DF2": {"copies_by_their_bonds": {"N to 1 Si": 6, "N to 1 Si and 1 Zr": 5, "H to 1 Zr; N to 1 Si and 2 Zr": 2, "H to 2 Zr; N to 1 Si and 2 Zr": 1}, "bonds_to_the_slab_Å": {"H–Zr": "2.13 to 2.37", "N–Si": "1.80 to 1.92", "N–Zr": "2.26 to 2.52"}, "to_the_nearest_other_copy_Å": "2.55 to 3.00", "mean_bader_charge_e": -0.79, "work_function_eV": 2.39, "largest_move_of_a_slab_atom_Å": 1.38, "the_last_copy_is_bonded": "N to 1 Si", "the_last_copy's_wavenumbers_cm-1": "188 234 408 475 541 748 1507 3365 3466", "structure_Å": "N -1.78 4.65 2.78; H -1.22 4.16 3.48; H -2.19 5.48 3.20; N 1.54 3.67 -0.75; H 0.58 4.13 -0.82; H 1.70 3.32 0.19; N 3.22 4.48 2.63; H 3.67 3.81 3.26; H 3.14 5.37 3.12; N 5.75 7.41 1.11; H 4.79 7.38 1.47; H 6.18 8.29 1.40; N 0.08 11.88 0.73; H -0.75 11.41 1.12; H 0.84 11.61 1.39; N 6.45 2.05 1.99; H 6.09 1.24 2.50; H 6.96 2.70 2.61; N 5.60 4.68 0.96; H 5.97 4.00 1.64; H 5.83 5.61 1.34; N 4.41 9.94 0.45; H 5.37 9.71 0.06; H 4.50 9.86 1.47; N 1.61 0.73 1.34; H 1.96 -0.07 1.86; H 0.81 1.16 1.81; N 0.70 5.43 1.24; H 1.30 4.84 1.84; H 0.63 6.32 1.75; N 2.52 7.69 0.64; H 2.59 6.84 1.24; H 3.23 8.33 1.01; N -0.32 3.04 1.29; H -1.00 2.49 1.82; H 0.55 3.02 1.86; N -1.52 6.64 0.94; H -2.50 6.72 1.23; H -0.99 7.18 1.64; N 0.51 8.58 2.15; H 1.26 8.38 2.82; H -0.03 9.38 2.49"}}], "denser_layers": "The search stopped once further copies bound over 3.5 eV more weakly than a lone one on PET-MAD. ", "lower_structures": ["In rev-vdW-DF2, with 14 in the cell, a start in which one of the slab's atoms left its site ended 1.79 eV a cell lower, so that layer is at best metastable."], "whether_the_methods_agree_on_further_copies": {"margin_eV": 0.05, "on_each_member's_sign": {"agree": 2, "disagree": 1}, "on_each_pair's_order": {"agree": 3, "disagree": 0}}, "doubts": ["Some of these results are doubtful; see the notes after them."], "notes_on_the_results": {"doubts": ["With 8, 10, 12, 13, 14 in the cell, atoms of the slab move by up to 1.4 Å, which the listed structures don't show. So those energies include a lifting of atoms or a rebuilding of the face, which wasn't searched for itself. They can lie several eV a cell above the lowest, so no further copy's energy is listed between such a row and the next."]}, "run_times": ["a search for a fragment's layers with the learned potential PET-MAD (102 atoms): 3,459 s on 16 vCPUs (Intel Xeon).", "anneals by molecular dynamics, and relaxations with a learned potential, and not DFT, 8 runs (57 to 96 atoms): 70 to 143 s each on one shared H100.", "relaxations with a learned potential, and not DFT, 8 runs (57 to 96 atoms): 1 to 3 s each on one shared H100.", "rev-vdW-DF2 relaxation of a slab in our DFT code, 30 runs (54 to 96 atoms): 18 to 181 s each on 16 vCPUs (AMD EPYC, Intel Xeon).", "rev-vdW-DF2 single point on a slab in our DFT code, with a search for lower electronic states, 10 runs (54 to 96 atoms): 11 to 615 s each on 16 vCPUs (AMD EPYC, Intel Xeon).", "r²SCAN+rVV10 single point on a slab in our DFT code, with a search for lower electronic states, 9 runs (54 to 96 atoms): 55 to 162 s each on 16 vCPUs (AMD EPYC, Intel Xeon).", "optB88-vdW single point on a slab in our DFT code, with a search for lower electronic states, 9 runs (54 to 96 atoms): 18 to 69 s each on 16 vCPUs (AMD EPYC, Intel Xeon).", "RPBE single point on a slab in our DFT code, with a search for lower electronic states, 9 runs (54 to 96 atoms): 16 to 96 s each on 16 vCPUs (AMD EPYC, Intel Xeon).", "rev-vdW-DF2 force constants of an adsorbate by finite differences in our DFT code, 8 runs (57 to 96 atoms): 132 to 597 s each on 16 vCPUs (AMD EPYC, Intel Xeon)."]}